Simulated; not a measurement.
{"formula": "CsNiPdF5", "space_group": "Imma", "property": "magnetic ordering temperature, exchange couplings and magnons", "method": {"name": "r²SCAN+U (U = 2.4 eV on Ni) fit to collinear orders' energies, with a classical Monte Carlo", "program": "The DFT code and UppASD 6.0.2", "known_error": "On oxides and fluorides with a U it was mostly too low, and came within a quarter of the measured ordering temperature for 7 of 9 in our first test but only 1 of 11 in a second, where it gave 0.1 to 2 times the measured one, and it was far too high for a ferromagnetic iodide."}, "notes": ["The couplings are from the energies of collinear orders, with the relaxed crystal held. 15 runs were made, in cells of up to 32 atoms. The k-meshes have 24 to 45 points.", "The magnons are from linear spin-wave theory without anisotropy.", "The Curie–Weiss temperature is much rougher than an ordering temperature, and can have the wrong sign where couplings compete.", "A coupling's neighbours are the number of such pairs that an atom of its first site has, on average.", "With the same couplings, quantum spins S would have mean-field and Curie–Weiss temperatures (S + 1)/S times as large as these classical ones.", "With a U the couplings and magnons may still be too strong. Classical spins order too low, which can hide that in the temperature.", "The remaining notes are on the crystal's structure and ground state.", "In our tests on five chlorides and bromides, the gap in r²SCAN with a U was up to 1.5 eV too narrow. We have tested no fluoride, whose gap may be several eV too narrow.", "r²SCAN+U can choose the wrong magnetic order, or give one to a crystal that really has none."], "structure": {"cell": {"a": 6.464, "b": 7.544, "c": 10.553}, "sites": [["Cs", "4e", 0, 0.25, 0.6179], ["Ni", "4a", 0, 0, 0], ["Pd", "4c", 0.25, 0.25, 0.25], ["F", "4e", 0, 0.25, 0.9308], ["F", "16j", 0.2291, 0.0638, 0.1196]], "relaxed_in": "r²SCAN+U (U = 2.4 eV on Ni)", "starting_structure": "a calculated one from the Materials Project"}, "values": {"neel_temperature_K": 19, "mean_field_temperature_K": 33, "curie_weiss_temperature_K": -18, "model_keeps_the_order": true, "magnon_bandwidth_meV": 11, "fastest_magnon_speed_km_per_s": 4.4, "slowest_magnon_speed_km_per_s": 1.7, "mean_spins_with_what_they_induce_μB": {"Ni": 2.0}, "chief_couplings": [{"pair": "Ni–Ni", "distance_Å": 3.77, "neighbours": 2, "spins": "opposed", "J_meV": -3.27}, {"pair": "Ni–Ni", "distance_Å": 6.19, "neighbours": 4, "spins": "opposed", "J_meV": -0.03}, {"pair": "Ni–Ni", "distance_Å": 6.46, "neighbours": 2, "spins": "parallel", "J_meV": -0.04}, {"pair": "Ni–Ni", "distance_Å": 7.25, "neighbours": 4, "spins": "parallel", "J_meV": 0.49}, {"pair": "Ni–Ni", "distance_Å": 7.48, "neighbours": 4, "spins": "opposed", "J_meV": -0.01}, {"pair": "Ni–Ni", "distance_Å": 7.54, "neighbours": 2, "spins": "parallel", "J_meV": 0.03}]}, "ground_state": {"method": "r²SCAN+U", "program": "dft", "energy_above_hull_meV_per_atom": 0, "magnetic_order": "antiferromagnetic"}, "notes_on_the_results": {"notes": ["They are fitted to E = −Σ J e·e over pairs of unit vectors, so a positive J favours parallel spins. There are 7 couplings, out to 7.5 Å, which take in those of longer bonds. Of the couplings, 1 is too small to tell from none, and taken as none. The fit misses the energies by 0.00 meV per spin, where those energies span 8.5 meV per spin.", "All of one atom's couplings add up to: Ni +8.64 meV. In such a sum each counts as positive where it favours this order. In the model, parallel spins lie 6.7 meV per spin above this order, with the structure held.", "In the model this order is stable against every small turn, so no spiral, canting or other order lies lower."]}, "run_times": {"this_property": ["r²SCAN+U single point, 2 runs (16 atoms, 45 k-points, spin-polarised): 17 to 21 s each on 4 vCPUs (AMD EPYC).", "r²SCAN+U single point, 13 runs (32 atoms, 24 k-points, spin-polarised): 13 to 31 s each on 16 vCPUs (AMD EPYC), summing to 4.0 min.", "UppASD, classical Heisenberg Monte Carlo temperature scan with the model's ground state and spin waves (2 spins and 18 couplings per cell, supercells of some thousands of spins): 18 s on 16 vCPUs (Intel Xeon).", "Together these used 71 vCPU-minutes."]}}